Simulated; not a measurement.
{"formula": "PbSeO3", "space_group": "P2_1/m", "property": "barrier to an ion's migration", "of": {"ion": "Pb", "charge": 2, "mechanism": "vacancy", "path": "the easiest that leads in all three directions"}, "method": {"name": "r²SCAN in a supercell, on paths from nudged elastic bands in the learned potential PET-MAD", "program": "The DFT code, with UPET 0.3.1 and ASE 3.30 for the paths", "known_error": "For doubly charged ions in crystals without moments we have compared only four barriers with measurements, which plain r²SCAN missed by 0.1 to 0.3 eV, three of them too low."}, "notes": ["The barrier is the least energy, above the lowest form of one isolated vacancy, at which the hops that were found join into one network in three directions. The energy to make the vacancy, its binding to other defects, and zero-point motion are left out.", "The supercell has 60 atoms and repeats every 10.6 Å, with the crystal's lattice held. The vacancy is made by removing Pb²⁺, against a uniform background charge, so no polaron goes with it.", "The potential's own figures come from structures that the learned potential PET-MAD relaxed and DFT didn't. The potential was trained on r²SCAN, and has no notion of charge.", "The search follows a limited number of forms and hops, and can miss a lower path.", "Fixed settings of the search for hops, unless a run says otherwise: BFGS relaxes the defect's forms to 0.015 eV/Å or for 150 steps, whichever comes first. Each hop is first relaxed halfway along, in up to 5 of the roomiest ways past the atoms in between. Only hops that may bear on a barrier, and a few more, get a band, by one of those ways. Another way gets one only if its middle lies below that band's top, so a lower way can be missed. A band starts with 5 to 9 images between its ends, and has springs of 1 eV/Å² and the improved tangent. FIRE moves it to 0.3 eV/Å or for 25 steps, and then, with its top image climbing and looser limits for the others, to 0.04 eV/Å or for 80 steps. A band that passes a resting place is split there. A top image that hasn't settled is then moved on its own, by BFGS. A hop is given up if its ends relax to other places, if over 0.12 eV/Å is left on its top image, or if an atom jumps over 2.2 Å between images. In a larger cell BFGS relaxes each form and saddle to 0.01 eV/Å or for 110 steps, with a saddle kept from moving along its unstable mode, or along its band if none is found. It counts as lost there if its fastest atom's distance to one of its 4 nearest neighbours changes by over 0.3 Å. Any band still running 120 minutes into the search is stopped, and so is any relaxation at 180 minutes.", "Fixed settings of the denser bands in PET-MAD: up to 12 hops that still have no saddle, and may decide the easiest path or the barrier that was asked for, get such bands from two starts, and keep the lower. Those have 7 to 35 images between their ends, whatever number the run has set, and springs of 5 eV/Å². FIRE moves them whole for up to 250 steps, and only then do their top images climb, by BFGS. They are given up 220 minutes into the search, and in this potential the search's other two limits on time are 180 minutes longer than usual.", "Fixed settings of DFT's correction of a hop: it takes up to 10 quasi-Newton steps, which start from the potential's force constants and move no atom over 0.2 Å. They end once the next is predicted to change the energy by under 0.02 eV, or 0.06 after the last that is allowed, and that change is added. A saddle whose first forces reach 0.15 eV/Å (rms) is also tested by a step off it, if any step is left.", "The values leave out spin–orbit coupling.", "The remaining notes are on the crystal's structure and ground state.", "The gap in r²SCAN is typically 20 to 30% too narrow, by our tests.", "With spin–orbit coupling a gap in r²SCAN is usually too narrow, so it needn't be nearer the real one than the gap without."], "caution": "Some of these results are doubtful; see the notes after them.", "structure": {"cell": {"a": 4.568, "b": 5.537, "c": 6.593, "beta": 106.62}, "sites": [["Pb", "2e", 0.1304, 0.25, 0.3019], ["Se", "2e", 0.4096, 0.25, 0.8393], ["O", "2e", 0.7917, 0.25, 0.8798], ["O", "4f", 0.2941, 0.0148, 0.6657]], "relaxed_in": "r²SCAN", "starting_structure": "a measured one from the Crystallography Open Database"}, "values": {"barrier_in_all_three_directions_eV": 2.59, "hops_calculated_in_DFT": [{"between": "two Pb sites", "length_Å": 4.71, "saddle_above_the_lowest_form_eV": 2.59}], "neighbours_of_the_moving_ion": {"at_the_limiting_saddle": "4 O at 2.37 to 2.63 Å, 2 more O at 3.00 to 3.07 Å and 4 Se at 3.07 to 3.20 Å", "nearest_other_atom_there": "O at 3.98 Å", "nearest_O_there_had_they_not_moved": "1.56 to 3.21 Å", "nearest_O_when_it_is_on_its_lattice_site": "5 at 2.49 to 2.77 Å"}, "by_the_learned_potential_alone": {"barrier_in_all_three_directions_without_size_correction_eV": 2.37, "energies_along_the_limiting_hop_without_size_correction_eV": [0.0, 0.18, 0.64, 1.41, 2.13, 2.37, 2.17, 1.44, 0.61, 0.18, 0.0], "limiting_hop_bows_by_Å": 0.3}}, "ground_state": {"method": "r²SCAN", "program": "dft", "energy_above_hull_meV_per_atom": 0, "magnetic_order": "none"}, "notes_on_the_results": {"notes": ["The path also needs 2 other kinds of hop, with lower saddles, which this calculation left to the potential.", "The barrier isn't corrected for the strain between the defect and its periodic copies, which is often worth 0.1 eV. The potential's correction, from a cell of 240 atoms (16.8 Å), wasn't applied, since not every form and saddle could be followed into that cell. By a sum over point charges, the charge's interaction with its copies makes the barrier too high by about 1.2 eV divided by the static permittivity, which wasn't calculated.", "On the potential's vacancy and saddle, r²SCAN found forces of 0.21 eV/Å (rms). Relaxing them in r²SCAN moved atoms by up to 0.09 Å. That took 1 step for the vacancy and 1 step for the saddle.", "Of 5 candidate hops, the potential has a finished band for each. With no correction for the cell's size, it has the limiting hop's top at 2.37 eV. The lowest hops that this calculation left to the potential are one of 4.21 Å, with its top at 1.14 eV; one of 4.57 Å, at 1.37 eV; one of 4.57 Å along a, at 1.77 eV.", "The easiest path, which crosses the crystal along b, takes 1.32 eV, by a calculation that rests partly on structures which only the potential relaxed.", "In the supercell the potential has 1.14 eV for the saddle that limits its own easiest path, and on the same structures, with no atom moved, a second potential, PET-OMat, has 1.21 eV."]}, "run_times": {"this_property": ["The learned potential PET-MAD, relaxations and nudged elastic bands for a vacancy's hops, then single points of the smaller cell in PET-OMat (59 atoms, at least 5 paths, minima and saddles relaxed again with 239 atoms): 10 min on 16 vCPUs (AMD EPYC).", "The learned potential PET-MAD, finite-difference Hessian to precondition DFT's steps, 2 runs (59 atoms): 43 to 45 s each on 4 vCPUs (AMD EPYC).", "r²SCAN single point, 5 runs (59 atoms, 1 k-point, charged cell): 8 to 12 s each on 4 vCPUs (AMD EPYC), summing to 51 s.", "Together these used 3.0 vCPU-hours."]}}